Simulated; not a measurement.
{"material": "amorphous Hf₇₂Si₂₈ oxynitride with 18% N", "family": "amorphous high-κ oxides", "design": {"base": "Hf", "second": "Si", "second_percent": 28, "third": null, "third_percent": 0, "fourth": null, "fourth_percent": 0, "nitrogen": 18}, "nominal_atomic_percent": {"Hf": 25.4, "N": 11.65, "O": 53.07, "Si": 9.88}, "method": "One cell of this glass, which learned potentials quenched from the melt and DFT then relaxed. One cell's values scatter about the glass's. Springs kept the hot anions from pairing. So fast a quench leaves more disorder than a real glass has, and the composition may really crystallise or unmix. VASP then calculated the cells in r²SCAN+rVV10 at one k-point, without spin. A cell counts as relaxed if no force is over 0.15 eV/Å. A learned potential proposes how the ions follow a strain or a field, and directions in which it slides are pinned. That can leave one cell's modulus a fifth too high. The moduli are Voigt's averages, an upper bound. Neighbours are counted within 1.32 times the cation's usual distance to its three nearest anions, and their means are over the cations. The mean bond length averages each kind of bond's median. The formation energy is from the elements' crystals and molecules, whose runs had their own cutoff and k-meshes, with no correction. The electrons' responses are plain r²SCAN's. The spectrum is of independent electrons on a finer mesh, with the empty bands raised by HSE06's shift. Tauc's line is fitted where α is 30,000 to 200,000 per cm, and no gap is given where it ends well below the cells' lowest transitions. The index is at 633 nm, from ε∞ in a finite field, with that spectrum's dispersion.", "check_against_measurements": {"summary": "Against measurements on dense films and bulk glasses of oxides and oxynitrides, this method's mean error, and its root-mean-square error in a change, were: density 1% low and 5% (45 cases); Young's modulus 18% low and 21% (29 cases); index 1% high and 3% (34 cases); dielectric constant κ 3% low and 37% (76 cases); Tauc gap 13% low and 23% (31 cases, and 1 with no value). Over amorphous materials of all sorts, they were 1% high and 2% for 50 bond lengths, and 1% high and 13% for 53 coordination numbers. No formation energy or thermal conductivity was compared.", "properties": {"density": {"bar": "met", "least_change_taken_as_resolved": "12%"}, "Young's modulus": {"bar": "missed, with an error in a change of 21% (23% among films), against a bar of 11% and 64% for predicting no change", "least_change_taken_as_resolved": "26%"}, "refractive index": {"bar": "missed, with an error in a change of 4.1% among films, against a bar of 3.5% and 19% for predicting no change", "least_change_taken_as_resolved": "7%"}, "dielectric constant κ": {"bar": "missed, with an error in a change of 37% (45% among films), against a bar of 15% and 90% for predicting no change", "least_change_taken_as_resolved": "57%"}, "Tauc gap": {"bar": "missed, with an error in a change of 23%, against a bar of 9% and 39% for predicting no change", "least_change_taken_as_resolved": "26%"}, "mean bond length": {"bar": "missed, with an error in a change of 2.7% among films, against a bar of 2% and 22% for predicting no change", "least_change_taken_as_resolved": "4%"}, "mean coordination number": {"bar": "missed, with an error in a change of 13% (15% among films), against a bar of 10% and 69% for predicting no change", "least_change_taken_as_resolved": "17%"}}}, "atoms_in_the_cell": {"Hf": 26, "N": 12, "O": 54, "Si": 10}, "density_g_per_cm3": 7.971, "youngs_modulus_gpa": 147.311, "mean_coordination": 5.806, "mean_bond_length_angstrom": 2.046, "formation_energy_ev_per_atom": -3.093, "bulk_modulus_gpa": 134.895, "shear_modulus_gpa": 55.885, "failures": [], "structure_from_the_learned_potential": {"cubic_cell_side_angstrom": 10.762, "positions_angstrom": {"Hf": [[8.277, 9.85, 1.593], [8.743, 10.7, 9.204], [0.016, 2.109, 7.888], [8.102, 2.176, 0.577], [8.184, 5.366, 1.361], [8.86, 0.264, 4.281], [1.935, 0.381, 5.121], [5.169, 10.341, 9.524], [7.725, 3.265, 4.174], [6.684, 5.344, 7.288], [8.988, 7.324, 9.705], [1.383, 7.348, 4.775], [7.036, 2.002, 7.262], [4.315, 9.355, 3.887], [10.626, 4.004, 3.356], [5.421, 0.915, 1.978], [1.233, 9.72, 2.117], [4.081, 6.906, 1.313], [3.293, 5.68, 8.313], [3.342, 2.171, 7.998], [9.501, 5.832, 6.088], [7.272, 8.677, 6.711], [10.455, 9.51, 6.864], [5.029, 4.249, 2.52], [5.449, 3.635, 9.994], [7.131, 7.399, 3.685]], "N": [[6.33, 3.608, 8.212], [7.594, 9.346, 3.507], [8.718, 5.554, 8.078], [6.796, 5.202, 2.916], [7.323, 6.668, 10.712], [0.086, 0.003, 8.603], [0.596, 7.826, 3.035], [10.723, 7.725, 0.335], [3.067, 10.445, 8.787], [7.734, 6.881, 5.687], [0.946, 5.269, 4.806], [3.786, 7.843, 7.692]], "O": [[3.425, 7.491, 4.913], [1.756, 9.336, 6.582], [8.279, 9.122, 10.437], [7.478, 1.461, 5.219], [3.963, 10.27, 2.137], [6.554, 10.293, 8.046], [5.486, 0.376, 3.93], [1.587, 0.853, 3.033], [1.581, 3.403, 2.606], [9.719, 5.503, 10.414], [7.695, 4.074, 10.416], [10.281, 5.517, 2.057], [6.096, 2.704, 1.048], [5.565, 2.81, 4.002], [5.556, 8.434, 5.552], [8.704, 7.373, 2.157], [9.021, 8.714, 8.096], [3.586, 3.831, 9.194], [1.633, 6.086, 7.202], [4.76, 1.579, 9.453], [3.19, 2.075, 4.413], [4.998, 1.919, 6.508], [2.476, 8.185, 0.985], [6.179, 10.566, 0.496], [9.076, 4.844, 4.41], [9.632, 2.3, 4.071], [1.469, 8.366, 9.017], [6.716, 7.502, 8.264], [3.87, 10.733, 5.492], [9.25, 0.583, 0.283], [9.0, 1.334, 7.425], [5.251, 7.818, 2.74], [7.633, 1.017, 2.314], [8.846, 3.468, 1.976], [1.42, 10.627, 0.328], [5.297, 5.759, 9.088], [2.257, 9.406, 3.942], [2.523, 6.309, 10.14], [3.656, 5.633, 2.753], [1.682, 1.904, 9.277], [1.73, 1.572, 6.744], [7.472, 3.853, 6.064], [5.032, 8.178, 10.341], [4.85, 5.87, 6.463], [7.464, 1.514, 9.436], [3.824, 2.316, 1.916], [10.51, 7.623, 5.992], [10.016, 10.212, 2.538], [4.955, 5.124, 0.668], [0.059, 3.922, 6.845], [10.724, 10.712, 5.231], [2.781, 3.952, 6.881], [8.614, 9.882, 5.966], [9.802, 3.101, 9.364]], "Si": [[2.523, 2.169, 2.855], [1.541, 0.256, 9.548], [1.424, 4.695, 6.336], [2.614, 8.995, 7.976], [4.744, 1.499, 4.927], [8.993, 4.491, 9.385], [6.068, 7.085, 9.72], [10.377, 7.142, 1.92], [4.397, 7.408, 6.199], [1.548, 7.611, 10.482]]}}, "structure_relaxed_by_dft": {"cubic_cell_side_angstrom": 10.744, "positions_angstrom": {"Hf": [[8.253, 9.804, 1.577], [8.725, 10.689, 9.183], [0.028, 2.111, 7.863], [8.105, 2.17, 0.579], [8.164, 5.353, 1.368], [8.829, 0.264, 4.26], [1.931, 0.367, 5.112], [5.152, 10.325, 9.515], [7.706, 3.283, 4.169], [6.673, 5.338, 7.277], [8.952, 7.308, 9.671], [1.384, 7.353, 4.767], [7.027, 2.002, 7.24], [4.312, 9.327, 3.865], [10.595, 3.989, 3.333], [5.44, 0.918, 1.995], [1.214, 9.703, 2.112], [4.049, 6.885, 1.299], [3.301, 5.659, 8.31], [3.346, 2.185, 7.994], [9.498, 5.809, 6.075], [7.261, 8.668, 6.714], [10.428, 9.496, 6.831], [4.994, 4.234, 2.521], [5.45, 3.615, 9.988], [7.104, 7.378, 3.694]], "N": [[6.264, 3.603, 8.17], [7.559, 9.323, 3.487], [8.714, 5.546, 8.07], [6.785, 5.153, 2.944], [7.301, 6.651, 10.707], [0.087, 0.002, 8.582], [0.584, 7.817, 3.025], [10.695, 7.727, 0.329], [3.053, 10.436, 8.771], [7.72, 6.863, 5.693], [0.938, 5.275, 4.793], [3.81, 7.851, 7.686]], "O": [[3.419, 7.482, 4.908], [1.752, 9.312, 6.564], [8.252, 9.098, 10.397], [7.455, 1.466, 5.216], [3.979, 10.253, 2.124], [6.533, 10.279, 8.038], [5.492, 0.356, 3.939], [1.583, 0.847, 3.022], [1.592, 3.406, 2.616], [9.687, 5.501, 10.413], [7.676, 4.058, 10.393], [10.267, 5.506, 2.048], [6.105, 2.704, 1.063], [5.555, 2.789, 4.0], [5.569, 8.403, 5.519], [8.679, 7.36, 2.135], [9.004, 8.707, 8.068], [3.572, 3.832, 9.209], [1.644, 6.096, 7.188], [4.753, 1.581, 9.459], [3.189, 2.059, 4.402], [4.983, 1.891, 6.507], [2.461, 8.186, 0.991], [6.195, 10.568, 0.488], [9.067, 4.857, 4.38], [9.606, 2.304, 4.067], [1.47, 8.345, 8.999], [6.733, 7.483, 8.274], [3.864, 10.696, 5.482], [9.232, 0.565, 0.272], [8.998, 1.33, 7.41], [5.232, 7.782, 2.723], [7.635, 1.007, 2.327], [8.856, 3.46, 1.967], [1.423, 10.622, 0.331], [5.285, 5.75, 9.077], [2.252, 9.374, 3.925], [2.531, 6.307, 10.141], [3.625, 5.624, 2.752], [1.674, 1.912, 9.253], [1.741, 1.585, 6.717], [7.509, 3.853, 6.077], [5.013, 8.176, 10.328], [4.839, 5.863, 6.458], [7.456, 1.539, 9.409], [3.828, 2.303, 1.909], [10.48, 7.614, 5.967], [9.989, 10.196, 2.523], [4.948, 5.116, 0.678], [0.066, 3.935, 6.839], [10.704, 10.696, 5.199], [2.787, 3.957, 6.885], [8.589, 9.873, 5.948], [9.796, 3.084, 9.363]], "Si": [[2.522, 2.158, 2.846], [1.53, 0.261, 9.531], [1.434, 4.705, 6.315], [2.614, 8.981, 7.961], [4.738, 1.476, 4.926], [8.985, 4.478, 9.372], [6.049, 7.075, 9.717], [10.353, 7.126, 1.91], [4.396, 7.406, 6.186], [1.538, 7.604, 10.469]]}}, "run_times": ["melt and quench on the learned potential PET-MAD-S 1.6 (with VASP's single points, to correct its pressure), 6 runs (102 atoms): 6,041 to 6,785 s each on 4 vCPUs (AMD EPYC).", "r²SCAN+rVV10 relaxation in VASP, 6 runs (102 atoms): 452 to 804 s each on 16 vCPUs (AMD EPYC, Intel Xeon).", "r²SCAN response to a field in VASP, 4 runs (102 atoms): 823 to 1,885 s each on 16 vCPUs (AMD EPYC, Intel Xeon).", "r²SCAN+rVV10 force constants in VASP, 4 runs (102 atoms): 500 to 725 s each on 16 vCPUs (AMD EPYC, Intel Xeon).", "r²SCAN+rVV10 elastic constants in VASP, 6 runs (102 atoms): 852 to 1,922 s each on 16 vCPUs (AMD EPYC).", "HSE06 levels in VASP, 4 runs (102 atoms): 266 to 299 s each on 16 vCPUs (AMD EPYC).", "r²SCAN optical spectrum in VASP, 4 runs (102 atoms): 522 to 817 s each on 16 vCPUs (AMD EPYC)."]}